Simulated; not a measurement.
{"formula": "PtVSe4", "space_group": "Cm", "property": "refractive index and optical absorption", "method": {"name": "r²SCAN+rVV10 by independent particles, moved to HSE06's gap, without excitons, local fields, phonons or spin–orbit coupling", "program": "dft", "known_error": "We have no test on magnets, and in our tests on 54 other crystals with direct gaps over 1.2 eV, it missed the refractive index measured below the gap by 3% on average."}, "notes": ["In a magnet one shift for all transitions is crude, and those within an ion's own shell, which colour many such crystals, are missing. Local fields would lower the index and the absorption most for light polarised perpendicular to its layers. In our tests on four layered semiconductors, that index less the one within the layers was 0.2 to 0.6 too high, so a large birefringence may be half the real one, and a small one many times too small or of the wrong sign. If p, d or f levels of Pt form a band edge, spin–orbit coupling mixes them, which can brighten a weak or forbidden transition, though not one that parity forbids.", "Spin–orbit coupling, which is left out, may change the gap and this spectrum.", "HSE06 can open a false gap in a magnetic chalcogenide, pnictide or intermetallic compound of V, Cr, Fe, Co or Ni that is really a metal, or make a real gap far too wide: in one of our tests three times the measured one.", "The onsets share the error of HSE06's gap. In our tests on 44 magnetic insulators of 3d metals, HSE06 missed the measured gap, mostly an edge of absorption, by 0.7 eV on average, and was usually too wide.", "Coordinates of k are in the reciprocal axes of the conventional cell.", "The remaining notes are on the crystal's structure and ground state.", "Without a U, the gap in r²SCAN+rVV10 of a compound with moments on an open d shell can be several times too narrow.", "r²SCAN+rVV10 can choose the wrong magnetic order, or give one to a crystal that really has none."], "structure": {"cell": {"a": 12.399, "b": 3.594, "c": 5.891, "beta": 100.22}, "sites": [["Pt", "2a", 0, 0, 0], ["V", "2a", 0.4957, 0, 0.5766], ["Se", "2a", 0.1052, 0, 0.4051], ["Se", "2a", 0.3929, 0, 0.1501], ["Se", "2a", 0.6331, 0, 0.9112], ["Se", "2a", 0.8625, 0, 0.6248]], "relaxed_in": "r²SCAN+rVV10", "starting_structure": "a calculated one from the Alexandria database"}, "values": {"refractive_index_at_long_wavelengths": 3.9, "electronic_permittivity": 15.2, "refractive_index_at_589_nm": 3.98, "refractive_index_at_589_nm_by_polarisation": {"along b": 3.74, "at 5° from a": 3.6, "nearly perpendicular to the ab plane": 4.57}, "birefringence_at_long_wavelengths": 0.733, "birefringence_at_589_nm": 0.966, "abbe_number": null, "onset_of_direct_absorption_at_1_per_μm_eV": 1.14, "onset_above_band_gap_eV": 0.44, "onset_of_direct_absorption_at_10_per_μm_eV": 1.35, "direct_absorption_at_589_nm_per_μm": 39, "efficiency_of_an_ideal_solar_cell_0.5_μm_thick_by_direct_absorption_percent": 16.3}, "ground_state": {"method": "r²SCAN+rVV10", "program": "dft", "energy_above_hull_meV_per_atom": 49, "magnetic_order": "ferromagnetic"}, "notes_on_the_results": {"notes": ["Every transition is moved up by 0.56 eV, which makes the least direct gap 1.14 eV, as in HSE06. The band gap in HSE06 is 0.70 eV, and without phonons nothing is absorbed between the two.", "The transition across r²SCAN+rVV10's least direct gap, at a point near k = (0.94, 0.28, −0.26), is weak: its Kane energy 2|p|²/m is 0.13 eV, as a mean over polarisations. The first transition at that point whose mean Kane energy is 1 eV or more lies 1.09 eV higher.", "The polarisations' onsets lie close together: their spread, from where one reaches 1 per μm to where all do, is 0.02 eV.", "Up to 8 eV, the mean ε₂, smoothed by 0.1 eV, has peaks of 15 at 2.0 eV and 15 at 3.4 eV.", "Light of 589 nm lies above the direct gap, so the index there is the real part of a complex one, which we haven't tested and which can change fast with the wavelength. The mean index doesn't rise from 656 nm to 486, where it is 4.46 and 3.69, so it has no Abbe number.", "Sunlight (AM1.5G) offers 60.6 mA/cm² above the band gap of 0.70 eV, of which a film 500 nm thick on a mirror, with no reflection at its front, absorbs 42.5 by direct transitions. With only the radiative loss of a perfect absorber with that gap, a film's efficiency would be 16.3%. With so indirect a gap a real film also absorbs with a phonon's help, as silicon does, and could be far more efficient."]}, "run_times": {"this_property": ["HSE06 single point with band energies, 2 runs (6 atoms, 72 k-points, bands at 13 k-points, spin-polarised): 45 to 53 s each on 16 vCPUs (AMD EPYC).", "PBEsol+U single point, 2 runs (6 atoms, 25 k-points, spin-polarised): 9 s each on 4 vCPUs (AMD EPYC).", "PBEsol+U search for the lowest filling of the orbitals (6 atoms, 25 k-points, spin-polarised, light settings): 36 s on 4 vCPUs (AMD EPYC).", "r²SCAN+rVV10 single point with independent-particle optics (6 atoms, 384 k-points, 84 bands, k·p interpolation between the k-points, spin-polarised): 48 s on 16 vCPUs (AMD EPYC).", "r²SCAN+rVV10 single point with independent-particle optics (6 atoms, 384 k-points, 1 k-point for the optics, 20 empty bands, spin-polarised): 52 s on 16 vCPUs (AMD EPYC).", "Together these used 56 vCPU-minutes."]}}